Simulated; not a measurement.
{"formula": "CuCrO2", "space_group": "R-3m", "property": "the bulk modulus, at the volume where the RPA's energy is least", "method": {"name": "the RPA on the bulk modulus, starting from the crystal as relaxed in r²SCAN+U (U = 1 eV on Cr)", "program": "VASP 6.6.1; our DFT code", "by_quantity": ["bulk modulus: RPA; Reuss's bound; only a stand-in for this quantity"], "in_general": "Exact exchange plus correlation in the random-phase approximation (RPA), on r²SCAN's orbitals, at five volumes, without vibrations. The ground state's own method gives the curve's shape. Against measurements listed by Goldzak et al. (2022) and Levämäki et al. (2014), it missed on average by 2% for seven simple insulators, 4% for ten nonmagnetic transition metals and 7% for five soft metals. r²SCAN missed by 3, 8 and 6%. VASP gives the exchange and correlation energies, or our DFT code for a soft metal, and in a check the other repeats them. Our own scripts choose the cells, combine and extrapolate the runs, and fit the curve.", "caveats": ["The error is judged from the energies' scatter and their changes with the settings, and from the error of the volume, on which a modulus depends steeply. It leaves out the RPA's own error."]}, "notes": ["VASP calculated the energy by the RPA, with exact exchange, on r²SCAN's orbitals, at 8.92, 9.86, 10.90, 12.04 and 13.31 Å³ per atom. The cell's shape changes as it does under a slight pressure in r²SCAN+U. At each volume, r²SCAN+U relaxed the atoms.", "The error is judged from the energies' scatter and their changes with the settings, and from the error of the volume, on which a modulus depends steeply. It leaves out the RPA's own error. The calculations went as far as 54 k-points."], "values": {"bulk_modulus_by_the_RPA_in_GPa": "157 (Reuss's bound; only a stand-in for this quantity)"}, "structure": {"cell": {"a": 2.972, "c": 17.095}, "sites": [["Cu", "3a", 0, 0, 0], ["Cr", "3b", 0, 0, 0.5], ["O", "6c", 0, 0, 0.1074]], "relaxed_in": "r²SCAN+U (U = 1 eV on Cr)", "starting_structure": "a measured one from the Crystallography Open Database"}, "notes_on_the_results": {"notes": ["Bulk modulus by the RPA: 157 ± 14 GPa, at zero pressure and without vibrations. That is at 11.02 Å³ per atom, where its energy is least.", "From the same cells r²SCAN+U gives 160 GPa, at its own 10.90 Å³ per atom, and 154 at the RPA's volume. The two methods' own moduli differ by no more than the error, so this doesn't settle which is the larger.", "Both methods' values here are for a cell whose shape is free, which is Reuss's bound. This crystal yields unevenly, so in r²SCAN+U Hill's mean, which a ground state's stiffness gives, is about 8% higher. That difference comes from the definition, and not from the method.", "At those volumes the RPA's energy lies 265, 68, 0, 41 and 172 meV per atom above the lowest of them, and r²SCAN+U's figures are 238, 57, 0, 52 and 195.", "It was run with spin, in the magnetic order that it was relaxed in. r²SCAN's orbitals give it up to 2.5 μB on an atom at the smallest volume, and 2.8 at the largest.", "r²SCAN+U's curve is scaled and tilted to fit the RPA's energies, which scatter about it by 1.2 meV per atom. The symmetry is kept, so nothing here tests whether the crystal is stable."], "on_the_method": {"uncertainty_of_the_calculation": {"bulk modulus": "14 GPa"}}}, "run_times": {"this_calculation": ["Our DFT code, r²SCAN+U relaxation in a fixed cell, 9 runs (8 atoms, 420 k-points, spin-polarised): from 10 s (1 step) to 38 s (3 steps) on 16 vCPUs (AMD EPYC), summing to 3.5 min."]}}